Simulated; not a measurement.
{"formula": "ZrIr2Si2", "space_group": "I4/mmm", "property": "Bader charges", "method": {"name": "r²SCAN, with Bader's analysis of the density", "program": "our DFT code", "known_error": "In our tests on over 100 crystals, our DFT code's and VASP's mean charges of an element differed by 0.01 e in the median, and by about 0.3 e at most, in perchlorates, where our DFT code's match a calculation with all the electrons."}, "notes": ["A Bader charge is not an oxidation state: in a salt it's usually smaller, and in an alloy it also counts how the atoms share the space.", "Our own script averages the atoms' charges, and gives any maximum of the density on a bond between two like atoms of a non-metal or metalloid to those atoms.", "Electrons between the atoms, as in an electride, count as an atom's unless the density has a maximum there.", "The values leave out spin–orbit coupling."], "values": {"mean_charges_e": {"Zr": 1.76, "Ir": -1.69, "Si": 0.81}, "mean_basin_volumes_Å3": {"Zr": 14.1, "Ir": 20.5, "Si": 11.1}}, "structure": {"cell": {"a": 3.965, "c": 9.845}, "sites": [["Zr", "2a", 0, 0, 0], ["Ir", "4d", 0, 0.5, 0.25], ["Si", "4e", 0, 0, 0.3831]], "relaxed_in": "r²SCAN", "starting_structure": "a calculated one from the Open Quantum Materials Database"}, "ground_state": {"method": "r²SCAN", "program": "our DFT code", "energy_above_hull_meV_per_atom": 17, "magnetic_order": "none"}, "run_times": {"this_property": ["Our DFT code, r²SCAN single point with Bader charges (5 atoms, 1,125 k-points): 27 s on 4 vCPUs (Intel Xeon)."]}}